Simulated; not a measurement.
{"formula": "I2O5", "space_group": "P2_1/c", "property": "dielectric response", "method": {"name": "r²SCAN perturbation theory, at 0 K", "program": "dft", "known_error": "In our tests against measurements, in r²SCAN, electronic permittivities of main-group and closed-shell compounds were typically 4% too high (65 crystals), and static ones from 20 to 40 were 16% off (20, mostly measured at room temperature)."}, "notes": ["The indices and the reflectance, at normal incidence, hold well below the gap and above the vibrations, and the polarisability is by Clausius and Mossotti's relation. A single permittivity is a mean over directions, and the single index and the reflectance follow from the mean electronic permittivity. The principal indices are listed lowest first, and the birefringence is their spread.", "Tensors have x along a and y in the plane of a and b, and a Born tensor is that of the atom at its site's listed position, with a row for each direction of the field. An element's sites are numbered in the structure's order.", "The listed frequencies are harmonic, at Γ and transverse, with each degenerate set given once. Stability away from Γ wasn't calculated.", "The values leave out spin–orbit coupling.", "The remaining notes are on the crystal's structure and ground state.", "The gap in r²SCAN is typically 20 to 30% too narrow, by our tests."], "values": {"static_permittivity": 30.2, "electronic_permittivity": 4.63, "ionic_permittivity": 25.6, "refractive_index": 2.15, "principal_refractive_indices": [1.956, 2.132, 2.348], "birefringence": 0.392, "reflectance_below_the_gap": 0.133, "electronic_polarisability_Å3_per_formula_unit": 14.4, "static_permittivity_tensor": [[57.2, 0, 3.93], [0, 24.8, 0], [3.93, 0, 8.77]], "electronic_permittivity_tensor": [[5.46, 0, 0.3], [0, 4.55, 0], [0.3, 0, 3.88]], "born_charges_e": [{"site": "I1", "mean": 5.03, "tensor": [[6.68, 0.16, -0.51], [-0.62, 4.38, 1.54], [-0.28, 0.53, 4.04]]}, {"site": "I2", "mean": 5.22, "tensor": [[6.23, -2.12, 1.96], [-1.21, 5.74, 0.68], [1.18, 0.47, 3.69]]}, {"site": "O1", "mean": -2.16, "tensor": [[-2.88, 2.13, 0.13], [1.33, -2.18, -0.3], [-0.29, 0.38, -1.41]]}, {"site": "O2", "mean": -1.75, "tensor": [[-1.33, 0.42, -0.65], [0.3, -0.97, -0.1], [-0.63, 0.72, -2.94]]}, {"site": "O3", "mean": -2.47, "tensor": [[-4.14, -2.42, 0.52], [-1.82, -2.37, 0.38], [0.42, 0.27, -0.91]]}, {"site": "O4", "mean": -1.62, "tensor": [[-1.92, 0.65, 0.23], [0.96, -1.93, -0.35], [-0.03, 0.05, -1.01]]}, {"site": "O5", "mean": -2.26, "tensor": [[-2.64, 1.94, -1.68], [1.54, -2.67, 1.43], [-0.39, 0.61, -1.45]]}], "infrared_active_frequencies_cm-1": [57, 69, 81, 84, 101, 107, 120, 124, 130, 150, 156, 168, 177, 191, 213, 221, 259, 271, 280, 299, 320, 323, 333, 334, 355, 368, 395, 414, 415, 497, 593, 634, 694, 702, 787, 809, 827, 834, 842], "permittivity_that_each_adds": [1.22, 9.53, 0.66, 0.01, 1.85, 3.25, 0.05, 0.66, 0.03, 0.29, 0.16, 0.58, 0.93, 1.03, 1.41, 0.07, 0.63, 0.03, 0.2, 0.01, 0.19, 0.02, 0.03, 0.08, 0.17, 0.01, 0.01, 0.12, 0.02, 1.33, 0.52, 0.03, 0.09, 0.23, 0.02, 0.09, 0.0, 0.01, 0.01], "other_optical_frequencies_cm-1": [38, 46, 56, 62, 75, 79, 90, 98, 107, 112, 148, 151, 155, 173, 181, 193, 195, 208, 219, 261, 271, 285, 298, 318, 326, 334, 352, 369, 376, 397, 410, 428, 497, 576, 660, 699, 705, 737, 809, 833, 842, 845], "highest_polar_longitudinal_frequency_cm-1": 852}, "measured": ["Measured: highest zone-centre phonon 834 cm⁻¹ (Raman spectroscopy)."], "structure": {"cell": {"a": 11.034, "b": 5.068, "c": 8.237, "beta": 107.25}, "sites": [["I", "4e", 0.126, 0.1188, 0.2157], ["I", "4e", 0.3739, 0.6783, 0.1589], ["O", "4e", 0.0145, 0.6544, 0.6545], ["O", "4e", 0.1958, 0.0367, 0.4341], ["O", "4e", 0.2497, 0.5305, 0.6209], ["O", "4e", 0.3095, 0.0066, 0.7968], ["O", "4e", 0.4897, 0.6429, 0.8339]], "relaxed_in": "r²SCAN", "starting_structure": "a calculated one from the Materials Project"}, "ground_state": {"method": "r²SCAN", "program": "dft", "energy_above_hull_meV_per_atom": 0, "magnetic_order": "none"}, "notes_on_the_results": {"notes": ["Light that passes straight through the layers has indices of 2.132 and 2.331, which differ by 0.199.", "For a field straight across the layers the static permittivity is 8.77. Of the 25.6 that the ions add to the mean permittivity, 9.53 comes from the vibration at 69 cm⁻¹ (kinetic energy 81% I and 19% O) and 3.25 from that at 107 cm⁻¹ (83% O and 17% I). The lowest vibration that adds 0.1 or more is at 57 cm⁻¹ (88% O and 12% I), and adds 1.22. The polar vibrations' mean frequency, weighted by what each adds and taken over inverse squares, is 90 cm⁻¹.", "The lowest optical vibration's kinetic energy is 86% I and 14% O, and the highest one's 90% O and 10% I.", "The structure's symmetry forbids piezoelectricity."]}, "run_times": {"this_property": ["r²SCAN DFPT Γ-point phonons, permittivity and Born charges with their ground state (28 atoms, 24 k-points, further k-points of its own for the field's response): 2.4 min on 16 vCPUs (Intel Xeon).", "r²SCAN DFPT Γ-point phonons with their ground state (28 atoms, 96 k-points): 5.8 min on 16 vCPUs (Intel Xeon).", "Together these used 2.2 vCPU-hours."]}}